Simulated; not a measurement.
{"formula": "Zr3Ru4In", "space_group": "R-3m", "property": "Mössbauer parameters", "of": {"nucleus": "99Ru"}, "method": {"name": "r²SCAN", "program": "dft", "known_error": "In our tests its isomer shifts missed 11 measured ones by 0.06 mm/s on average, of a range of 1.9."}, "notes": ["The parameters are for atoms at rest. Velocities are for the γ ray of 89.4 keV. The coupling is eQVzz, for the excited level's tabulated quadrupole moment Q of +231 mb (Stone, IAEA, INDC(NDS)-0833, 2021). A site's number counts its element's sites in the structure's order.", "The isomer shift is against Ru metal, from the density at the nucleus by a straight line that is fitted to the measured shifts of 11 sites. Four of those are complex ions, which we calculated in salts of our own choice. We haven't compared this nucleus's calculated couplings with measured ones.", "Spin–orbit coupling is left out, which can move the gradients at and beside In. In our tests it moved some heavy elements' by next to nothing, and Bi's in Bi₂Se₃ by over half."], "structure": {"cell": {"a": 4.588, "c": 22.378}, "sites": [["Zr", "3a", 0, 0, 0], ["Zr", "6c", 0, 0, 0.246], ["Ru", "6c", 0, 0, 0.1213], ["Ru", "6c", 0, 0, 0.3731], ["In", "3b", 0, 0, 0.5]], "relaxed_in": "r²SCAN", "starting_structure": "a calculated one from the Alexandria database"}, "values": {"sites": {"Ru1": {"isomer_shift_mm_per_s": -0.34, "quadrupole_coupling_mm_per_s": 0.39, "Vzz_1e21_V_per_m2": 5.04, "asymmetry": 0, "Vzz_axis": "along c (towards a neighbouring Zr)"}, "Ru2": {"isomer_shift_mm_per_s": -0.19, "quadrupole_coupling_mm_per_s": -0.1, "Vzz_1e21_V_per_m2": -1.29, "asymmetry": 0, "Vzz_axis": "along c (along its bonds to In and Zr)"}}, "mean_isomer_shift_mm_per_s": -0.26}, "ground_state": {"method": "r²SCAN", "program": "dft", "energy_above_hull_meV_per_atom": 0, "magnetic_order": "none"}, "notes_on_the_results": {"notes": ["By Löwdin's projections, Ru1's d orbitals hold 7.52 electrons, and dxy + dx²−y² − (dxz + dyz)/2 − dz² is +0.06, with z along the axis of Vzz; Ru2's d orbitals hold 7.44 electrons, and dxy + dx²−y² − (dxz + dyz)/2 − dz² is −0.02, with z along the axis of Vzz. These counts move charge from anions to cations, so they compare only between sites with like neighbours, and to about 0.03 electron. A positive imbalance makes Vzz more positive, but uneven p orbitals, which aren't counted, often outweigh it."]}, "run_times": {"this_property": ["r²SCAN single point with electric field gradients (8 atoms, 2,916 k-points): 16 s on 16 vCPUs (AMD EPYC).", "r²SCAN single point with electric field gradients (8 atoms, 1,372 k-points): 32 s on 4 vCPUs (AMD EPYC).", "r²SCAN single point (8 atoms, 864 k-points): 22 s on 4 vCPUs (AMD EPYC).", "Together these used 7.9 vCPU-minutes."]}}